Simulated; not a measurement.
{"formula": "V6WAl", "space_group": "Pm-3", "property": "orbital make-up of the electronic states", "method": {"name": "r²SCAN, with Löwdin's projections of the states", "program": "our DFT code", "known_error": "In our tests on 61 crystals, our DFT code and VASP agreed within 0.05 eV on a centre and 1 point on a share nine times in ten, but another choice of orbitals often changes a share by 10 to 60% of itself, and typically moves a centre by 0.1 eV, or by 0.3 for an early metal's d and 0.7 for a metal's p."}, "notes": ["Our DFT code projects the states on free atoms' orbitals, made orthogonal by Löwdin's method, and our own script averages over energy, so counts and shares are approximate.", "A shell's centre is the mean energy of the middle 80% of its filled states, over all its element's atoms, and its marks are the means around their 10% and 90% points. Its count includes its share of the bonds, so a formally empty shell has one too.", "Energies are from the Fermi level, and states are counted down to −17 eV. A shell may have gaps between its marks, so its centre is a mean and needn't be a level. Weight in a distant band can pull a mark far out, and the centre too.", "Densities of states are of both spins, and are converged to about 5%, except beside narrow peaks and in dips. Those at the Fermi level are averaged over about 0.1 eV, so beside a steep edge they take in its tail.", "The rest of the states lies in shells that aren't named, such as most elements' outer s, or in no orbital, as between the atoms. Most metals' empty p shells aren't projected on, so their neighbours' counts and shares take in part of that weight.", "These states are calculated without spin–orbit coupling, which would split W 5d."], "structure": {"cell": {"a": 4.804}, "sites": [["V", "6f", 0.2472, 0, 0.5], ["W", "1a", 0, 0, 0], ["Al", "1b", 0.5, 0.5, 0.5]], "relaxed_in": "r²SCAN", "starting_structure": "a calculated one from the Alexandria database"}, "values": {"filled_shells": {"V 3d": {"electrons_per_atom": 4.0, "centre_eV": -1.44, "lower_mark_eV": -3.4, "upper_mark_eV": -0.3}, "W 5d": {"electrons_per_atom": 5.1, "centre_eV": -2.3, "lower_mark_eV": -3.6, "upper_mark_eV": -0.7}, "Al 3p": {"electrons_per_atom": 2.6, "centre_eV": -2.63, "lower_mark_eV": -4.7, "upper_mark_eV": -1.1}}, "states_at_the_fermi_level_per_eV_per_atom": 0.91, "mean_states_per_eV_per_atom_in_ranges_from_the_fermi_level": {"−1.5 to 0 eV": 1.42, "−0.3 to 0 eV": 1.05, "0 to 0.3 eV": 0.76, "0 to 1.5 eV": 0.81}, "shares_at_the_fermi_level_percent": {"V 3d": 82, "W 5d": 6, "Al 3p": 1, "the rest": 11}, "states_at_the_fermi_level_per_eV_per_atom_of_its_element": {"V 3d": 0.99, "W 5d": 0.44, "Al 3p": 0.087}}, "ground_state": {"method": "r²SCAN", "program": "our DFT code", "energy_above_hull_meV_per_atom": 75, "magnetic_order": "none"}, "notes_on_the_results": {"notes": ["Within 1.5 eV of the Fermi level the density of states, per eV and atom and averaged over about 0.1 eV, is highest (1.89) at −0.45 eV. It stays above half of that from −1.88 to −0.12 eV, which reaches beyond those 1.5 eV. Within 1.5 eV of the Fermi level it is lowest (0.64) at +1.20 eV.", "The remaining notes are on the crystal's structure and ground state.", "Another structure of this formula, one from Alexandria in space group Amm2, lies 26 meV per atom below the crystal."]}, "run_times": {"this_property": ["Our DFT code, r²SCAN single point with density of states (8 atoms, 8×8×8 k-mesh, 14×14×14 k-mesh for the density of states): 28 s on 4 vCPUs (AMD EPYC)."]}}